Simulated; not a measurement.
{"formula": "Sc3Ag2Zn4", "space_group": "C2/m", "property": "orbital make-up of the electronic states", "method": {"name": "r²SCAN, with Löwdin's projections of the states", "program": "our DFT code", "known_error": "In our tests on 61 crystals, our DFT code and VASP agreed within 0.05 eV on a centre and 1 point on a share nine times in ten, but another choice of orbitals often changes a share by 10 to 60% of itself, and typically moves a centre by 0.1 eV, or by 0.3 for an early metal's d and 0.7 for a metal's p."}, "notes": ["Our DFT code projects the states on free atoms' orbitals, made orthogonal by Löwdin's method, and our own script averages over energy, so counts and shares are approximate.", "A shell's centre is the mean energy of the middle 80% of its filled states, over all its element's atoms, and its marks are the means around their 10% and 90% points. Its count includes its share of the bonds, so a formally empty shell has one too.", "In our tests against measurement (in arXiv:1505.05245 and arXiv:2007.11150), r²SCAN put the d states of Zn and Cd 1.6 to 3.2 eV too high.", "Energies are from the Fermi level, and states are counted down to −12 eV, or −17 for Sc 3d and Zn 3d. A shell may have gaps between its marks, so its centre is a mean and needn't be a level. Weight in a distant band can pull a mark far out, and the centre too.", "Densities of states are of both spins, and are converged to about 5%, except beside narrow peaks and in dips. Those at the Fermi level are averaged over about 0.1 eV, so beside a steep edge they take in its tail.", "The rest of the states lies in shells that aren't named, such as most elements' outer s, or in no orbital, as between the atoms. Most metals' empty p shells aren't projected on, so their neighbours' counts and shares take in part of that weight.", "The d shell of Sc is wide enough to take in part of the neighbours' states, so its weight in the filled states and at the Fermi level can be too high."], "values": {"filled_shells": {"Sc 3d": {"electrons_per_atom": 2.1, "centre_eV": -1.7, "lower_mark_eV": -5.5, "upper_mark_eV": -0.2}, "Ag 4d": {"electrons_per_atom": 9.8, "centre_eV": -5.31, "lower_mark_eV": -6.3, "upper_mark_eV": -4.6}, "Zn 3d": {"electrons_per_atom": 10.0, "centre_eV": -7.34, "lower_mark_eV": -7.7, "upper_mark_eV": -6.8}}, "states_at_the_fermi_level_per_eV_per_atom": 0.54, "mean_states_per_eV_per_atom_in_ranges_from_the_fermi_level": {"−1.5 to 0 eV": 0.53, "−0.3 to 0 eV": 0.52, "0 to 0.3 eV": 0.66, "0 to 1.5 eV": 0.64}, "shares_at_the_fermi_level_percent": {"Sc 3d": 62, "Ag 4d": 2, "Zn 3d": 1, "the rest": 35}, "states_at_the_fermi_level_per_eV_per_atom_of_its_element": {"Sc 3d": 1.01, "Ag 4d": 0.054, "Zn 3d": 0.01}}, "structure": {"cell": {"a": 9.915, "b": 4.431, "c": 8.306, "beta": 118.7}, "sites": [["Sc", "2a", 0, 0, 0], ["Sc", "4i", 0.332, 0, 0.3346], ["Ag", "4i", 0.3914, 0, 0.7264], ["Zn", "4i", 0.0516, 0, 0.3904], ["Zn", "4i", 0.2761, 0, 0.949]], "relaxed_in": "r²SCAN", "starting_structure": "a calculated one from the Alexandria database"}, "ground_state": {"method": "r²SCAN", "program": "our DFT code", "energy_above_hull_meV_per_atom": 47, "magnetic_order": "none"}, "notes_on_the_results": {"notes": ["Within 1.5 eV of the Fermi level the density of states, per eV and atom and averaged over about 0.1 eV, is highest (0.90) at +0.60 eV. It stays above half of that from −1.08 to +1.08 eV. Within 1.5 eV of the Fermi level it is lowest (0.31) at −1.45 eV."]}, "run_times": {"this_property": ["Our DFT code, r²SCAN single point with density of states (9 atoms, 9×9×9 k-mesh, 17×17×17 k-mesh for the density of states): 78 s on 16 vCPUs (AMD EPYC)."]}}